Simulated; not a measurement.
{"formula": "C16H14N2O4Pb", "space_group": "C2/c", "property": "refractive index and optical absorption", "method": {"name": "r²SCAN+rVV10 by independent particles, moved to HSE06's gap, without excitons, local fields, phonons or spin–orbit coupling", "program": "dft", "known_error": "In our tests on 54 crystals with direct gaps over 1.2 eV, it missed the refractive index measured below the gap by 3% on average, while Abbe numbers were about a quarter too high, and absorption near the edge was often only half the measured."}, "notes": ["Local fields would lower the index and the absorption most for light polarised perpendicular to its chains. If p, d or f levels of Pb form a band edge, spin–orbit coupling mixes them, which can brighten a weak or forbidden transition, though not one that parity forbids, and can shrink the spread between polarisations.", "The onsets share the error of HSE06's gap. In our tests on 150 semiconductors to which it gave 1 to 4 eV, HSE06 missed the measured gap by 0.3 eV on average, and was up to about 1 eV too narrow in ionic ones.", "The remaining notes are on the crystal's structure and ground state.", "The gap in r²SCAN+rVV10 is typically 20 to 30% too narrow, by our tests."], "caution": "Some of these results are doubtful; see the notes after them.", "structure": {"cell": {"a": 10.88, "b": 20.422, "c": 6.92, "beta": 106.18}, "sites": [["N", "8f", 0.068, 0.1575, 0.4486], ["H", "8f", 0.0675, 0.3811, 0.427], ["H", "8f", 0.0841, 0.4105, 0.897], ["H", "8f", 0.0824, 0.5022, 0.4159], ["H", "8f", 0.1539, 0.109, 0.71], ["H", "8f", 0.1779, 0.3194, 0.7371], ["H", "8f", 0.1574, 0.4501, 0.1284], ["H", "8f", 0.2242, 0.2091, 0.9093], ["Pb", "4e", 0, 0.0538, 0.25], ["C", "8f", 0.0361, 0.3356, 0.3476], ["C", "8f", 0.0359, 0.2154, 0.3544], ["C", "8f", 0.0724, 0.2758, 0.4546], ["C", "8f", 0.1317, 0.1568, 0.6415], ["C", "8f", 0.1439, 0.2738, 0.6586], ["C", "8f", 0.1381, 0.4535, 0.9649], ["C", "8f", 0.1715, 0.214, 0.7525], ["C", "8f", 0.2349, 0.0428, 0.083], ["O", "8f", 0.1805, 0.0125, 0.5698], ["O", "8f", 0.1888, 0.0951, 0.1304]], "relaxed_in": "r²SCAN+rVV10", "starting_structure": "a measured one from the Crystallography Open Database"}, "values": {"refractive_index_at_long_wavelengths": 1.84, "electronic_permittivity": 3.37, "refractive_index_at_589_nm": 1.9, "refractive_index_at_589_nm_by_polarisation": {"at 17° from a": 1.64, "along b": 1.96, "at 33° from c": 2.07}, "birefringence_at_long_wavelengths": 0.352, "birefringence_at_589_nm": 0.425, "abbe_number": 17, "onset_of_direct_absorption_at_1_per_μm_eV": 3.95, "onset_above_band_gap_eV": 0.71, "onset_of_direct_absorption_at_10_per_μm_eV": 4.01, "direct_absorption_at_589_nm_per_μm": 0, "efficiency_of_an_ideal_solar_cell_0.5_μm_thick_by_direct_absorption_percent": 0.8}, "ground_state": {"method": "r²SCAN+rVV10", "program": "dft", "energy_above_hull_meV_per_atom": 151, "magnetic_order": "none"}, "notes_on_the_results": {"notes": ["Every transition is moved up by 0.94 eV, which makes the least direct gap 3.30 eV, as in HSE06. The band gap in HSE06 is 3.25 eV, and without phonons nothing is absorbed between the two.", "The transition across r²SCAN+rVV10's least direct gap, at Γ, is forbidden or nearly so: its Kane energy 2|p|²/m is under 0.01 eV. The first transition at that point whose mean Kane energy is 1 eV or more lies 0.71 eV higher.", "Direct absorption that is under 1 per μm, but can still matter in a thick piece, begins at the least direct gap of 3.30 eV.", "Some polarisation reaches 1 per μm at 3.36 eV, but from 3.69 to 3.88 eV none does, and only at 4.16 eV do they all. The first polarisation lies at 26° from c and the last at 21° from a, 26° apart. In between, the strongest absorption falls back to 0.67 per μm, at 3.76 eV.", "Up to 10 eV, the mean ε₂, smoothed by 0.1 eV, has peaks of 5.4 at 4.9 eV, 2.5 at 6.3 eV, 2.8 at 7.6 eV and 2.9 at 8.1 eV.", "A weaker band lies below the main absorption, and the onset at 1 per μm may be either's.", "The remaining notes are on the crystal's structure and ground state.", "Its volume ends 7% smaller and its cell's c ends 7% shorter than in the measured structure from which it began. The calculation leaves out thermal and zero-point expansion."]}, "run_times": {"this_property": ["HSE06 single point with band energies (74 atoms, 20 k-points, bands at 3 k-points): 49 s on 32 vCPUs (AMD EPYC).", "r²SCAN+rVV10 single point with independent-particle optics (74 atoms, 24 k-points, 305 bands, k·p interpolation between the k-points): 61 s on 16 vCPUs (AMD EPYC).", "r²SCAN+rVV10 single point with independent-particle optics (74 atoms, 24 k-points, 1 k-point for the optics, 96 empty bands): 42 s on 16 vCPUs (AMD EPYC).", "Together these used 54 vCPU-minutes."]}}